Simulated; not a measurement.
{"formula": "Li2BaGeTeS3", "space_group": "Cm", "property": "orbital make-up of the electronic states", "method": {"name": "r²SCAN+rVV10, with Löwdin's projections of the states", "program": "our DFT code", "known_error": "In our tests on 61 crystals, our DFT code and VASP agreed within 0.05 eV on a centre and 1 point on a share nine times in ten, but another choice of orbitals often changes a share by 10 to 60% of itself, and typically moves a centre by 0.1 eV, or by 0.3 for an early metal's d and 0.7 for a metal's p."}, "notes": ["Our DFT code projects the states on free atoms' orbitals, made orthogonal by Löwdin's method, and our own script averages over energy, so counts and shares are approximate.", "A shell's centre is the mean energy of the middle 80% of its filled states, over all its element's atoms, and its marks are the means around their 10% and 90% points. Its count includes its share of the bonds, so a formally empty shell has one too.", "Energies are from the valence-band top, and states are counted down to −17 eV. A shell may have gaps between its marks, so its centre is a mean and needn't be a level. Weight in a distant band can pull a mark far out, and the centre too.", "The shares of the highest filled and the lowest empty state are means over any states that are degenerate with them. Those within 0.3 eV can differ, since a flatter band nearby can outweigh that state.", "The rest of the states lies in shells that aren't named, such as most elements' outer s, or in no orbital, as between the atoms. Most metals' empty p shells aren't projected on, so their neighbours' counts and shares take in part of that weight.", "The empty d shell of Ba is projected on for the shares, and not for the counts.", "The d shell of Ba is wide enough to take in part of the neighbours' states, so its weight in the filled states can be too high.", "These states are calculated without spin–orbit coupling, which would split Ba 5p and Te 5p.", "The remaining notes are on the crystal's structure and ground state.", "The gap in r²SCAN+rVV10 is typically 20 to 30% too narrow, by our tests."], "structure": {"cell": {"a": 8.335, "b": 9.356, "c": 6.422, "beta": 128.53}, "sites": [["Li", "4b", 0, 0.2282, 0], ["Ba", "2a", 0.4902, 0, 0.5277], ["Ge", "2a", 0.9379, 0, 0.46], ["Te", "2a", 0.3093, 0, 0.8905], ["S", "2a", 0.9265, 0, 0.105], ["S", "4b", 0.2931, 0.3063, 0.4779]], "relaxed_in": "r²SCAN+rVV10", "starting_structure": "a calculated one from the Open Quantum Materials Database"}, "values": {"filled_shells": {"Ba 5p": {"electrons_per_atom": 6.0, "centre_eV": -12.33, "lower_mark_eV": -12.9, "upper_mark_eV": -11.4}, "Ge 4s": {"electrons_per_atom": 1.2, "centre_eV": -9.71, "lower_mark_eV": -13.7, "upper_mark_eV": -6.9}, "Ge 4p": {"electrons_per_atom": 2.3, "centre_eV": null, "lower_mark_eV": null, "upper_mark_eV": -2.7}, "Te 5s": {"electrons_per_atom": 1.8, "centre_eV": -10.04, "lower_mark_eV": -11.1, "upper_mark_eV": -6.8}, "Te 5p": {"electrons_per_atom": 4.9, "centre_eV": -1.4, "lower_mark_eV": -3.9, "upper_mark_eV": -0.5}, "S 3p": {"electrons_per_atom": 5.0, "centre_eV": -2.17, "lower_mark_eV": -4.6, "upper_mark_eV": -0.8}}, "shares_within_0.3_eV_of_the_valence_band_top_percent": {"Te 5p": 53, "S 3p": 43, "Ba 5d": 1, "Ge 4p": 1, "the rest": 2}, "shares_within_0.3_eV_of_the_conduction_band_bottom_percent": {"Ge 4s": 30, "Ba 5d": 24, "S 3p": 23, "Te 5p": 13, "Ge 4p": 1, "the rest": 9}, "shares_of_the_highest_filled_state_percent": {"S 3p": 49, "Te 5p": 48, "Ge 4p": 1, "Ba 5d": 1, "the rest": 2}, "shares_of_the_lowest_empty_state_percent": {"Ge 4s": 31, "Ba 5d": 27, "S 3p": 21, "Te 5p": 12, "Ge 4p": 1, "the rest": 8}}, "ground_state": {"method": "r²SCAN+rVV10", "program": "our DFT code", "energy_above_hull_meV_per_atom": 31, "magnetic_order": "none"}, "notes_on_the_results": {"notes": ["Part of Ge 4p lies far down, among the s bands, which pull its lower mark down to −12.4 eV, and can pull its centre too, which comes out at −5.80 eV, so neither is given as a value.", "The highest energy at which Ba 5p holds most of the states is −12.16 eV, with no empty range between that and the next filled states."]}, "run_times": {"this_property": ["Our DFT code, r²SCAN+rVV10 single point with density of states, 2 runs (8 atoms, 5×5×5 k-mesh, 11×11×11 k-mesh for the density of states): 45 to 70 s each on 16 vCPUs (Intel Xeon).", "Of these, the runs added for the analysis of the shells (methods run: r²SCAN+rVV10) used 12 vCPU-minutes.", "Of these, the runs added for the analysis of the band edges (methods run: r²SCAN+rVV10) used 19 vCPU-minutes.", "A calculation may also rest on runs that weren't added for it."]}}